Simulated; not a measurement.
{"formula": "WB", "space_group": "Cmcm", "property": "lattice thermal conductivity", "of": {"temperature_K": 600}, "method": {"name": "the phonons' Boltzmann equation with three-phonon, four-phonon and isotope scattering but none by electrons, and wave-like tunnelling between branches, on forces from r²SCAN", "program": "The DFT code, phono3py 4.13 and FourPhonon 1.3, with our own scripts for the force constants", "known_error": "In our test on six metals, against the lattice's part in published calculations that have the electrons' scattering, three came within 15% and three were about 2 to 4 times too high, and four carbides and nitrides that we checked for their high values were 4 to 9 times too high."}, "notes": ["The conductivity is a mean over directions, for the perfect lattice as it is at 0 K, whether or not that survives to this temperature.", "The force constants were fitted to the forces in 128 randomly displaced supercells, without the long-range forces of Born charges, which need a gap.", "In r²SCAN the crystal has no gap, or one of under 0.1 eV. Heat that electrons carry, which is most of a good metal's, is left out, and so is their scattering of phonons. In our test, InAs, InSb and black phosphorus, whose calculated gaps are under 0.1 eV, came within 13% of their measured conductivities. Cu, TiC and θ-TaN came within 15% of the lattice's part in published calculations that have that scattering, but W was 4 times as high. Al was about 2 to 3.5 times as high as published even without it. TiN, HfN, TaC and NbC, which were checked for their high values, were 4 to 9 times as high as published lattice parts.", "The strongest bonds set the cubic forces' share, which says little of a loosely held atom.", "The carriers' medians are weighted by the heat that each mode carries, and that of the free path needn't be the product of the other two. These medians follow whichever modes still carry the heat, so more scattering can raise them.", "Branches are counted from the lowest at each wavevector.", "The phonons' mesh has 4,046 wavevectors, and a listed mode's share of the heat is that of all its equivalent wavevectors together. The modes nearest Γ also stand for the longer waves that the mesh misses, so their shares, and those of the lowest frequencies, depend on the mesh.", "Tunnelling between branches is in the conductivity, and is left out of the shares of the heat and of the medians.", "The grains' walls are taken to scatter every phonon. The values by axis within one grain have the bulk crystal's tunnelling.", "The heat capacity and the diffusivity too are the vibrations' alone.", "The supercells' electrons are smeared by 0.2 eV, which weakens any anomaly that comes from the Fermi surface.", "Wavevectors q are in the reciprocal axes of the conventional cell. After ≡ comes the shortest equivalent one.", "The values leave out spin–orbit coupling.", "The remaining notes are on the crystal's structure and ground state.", "A real form can lie above another if it is made at high pressure or temperature. DFT can also misrank two forms, as r²SCAN puts rutile above anatase, and hcp Co above bcc."], "caution": "Some of these results are doubtful; see the notes after them.", "values": {"conductivity_W_per_m_K": 13, "conductivity_by_axis_W_per_m_K": {"a": 12, "b": 13, "c": 14}, "isotopically_pure_conductivity_W_per_m_K": 14, "conductivity_in_100_nm_grains_W_per_m_K": 9.5, "conductivity_by_axis_within_one_100_nm_grain_W_per_m_K": {"a": 8.5, "b": 9.3, "c": 11}, "frequency_below_which_heat_is_carried_in_100_nm_grains_cm-1": {"50%": 117, "90%": 179}, "percent_of_heat_by_the_lowest_three_branches_in_100_nm_grains": 77, "lattice_thermal_diffusivity_mm2_per_s": 3.6, "isochoric_heat_capacity_MJ_per_m3_K": 3.68, "heat_carriers": {"median_free_path_nm": 32, "median_speed_km_per_s": 2.9, "median_lifetime_ps": 12, "percent_of_heat_capacity_that_carries_half_the_heat": 2.3}, "frequency_below_which_heat_is_carried_cm-1": {"50%": 106, "90%": 174}, "percent_of_heat_by_frequency_cm-1": {"0 to 40": 9, "40 to 60": 8, "60 to 80": 13, "80 to 100": 16, "100 to 120": 16, "120 to 140": 13, "140 to 160": 11, "160 to 180": 8, "180 to 200": 5, "over 200": 2}, "percent_of_heat_by_branch": {"1": 26, "2": 21, "3": 35, "4": 3, "5": 8, "6": 6, "7 to 12": 2}, "modes_that_carry_the_most_heat": [{"branch": 3, "at": "q = (1/17, 1/7, 1/17)", "equivalent_wavevectors": 8, "frequency_cm-1": 68, "speed_km_per_s": 6.0, "lifetime_ps": 20, "percent_of_heat": 1.7}, {"branch": 3, "at": "q = (0, 1/7, 0)", "equivalent_wavevectors": 2, "frequency_cm-1": 34, "speed_km_per_s": 5.9, "lifetime_ps": 59, "percent_of_heat": 1.4}, {"branch": 3, "at": "q = (0, 1/7, 1/17)", "equivalent_wavevectors": 4, "frequency_cm-1": 54, "speed_km_per_s": 6.2, "lifetime_ps": 25, "percent_of_heat": 1.2}, {"branch": 3, "at": "q = (0, 0, 1/17)", "equivalent_wavevectors": 2, "frequency_cm-1": 39, "speed_km_per_s": 6.0, "lifetime_ps": 40, "percent_of_heat": 1.1}, {"branch": 3, "at": "q = (2/17, 1/7, 0)", "equivalent_wavevectors": 4, "frequency_cm-1": 84, "speed_km_per_s": 5.5, "lifetime_ps": 36, "percent_of_heat": 1.1}, {"branch": 3, "at": "q = (1/17, 1/7, 0)", "equivalent_wavevectors": 4, "frequency_cm-1": 55, "speed_km_per_s": 6.2, "lifetime_ps": 21, "percent_of_heat": 1.0}, {"branch": 3, "at": "q = (1/17, 0, 0)", "equivalent_wavevectors": 2, "frequency_cm-1": 38, "speed_km_per_s": 6.0, "lifetime_ps": 35, "percent_of_heat": 1.0}, {"branch": 3, "at": "q = (1/17, 2/7, 1/17)", "equivalent_wavevectors": 8, "frequency_cm-1": 89, "speed_km_per_s": 5.4, "lifetime_ps": 17, "percent_of_heat": 0.9}], "heat_capacity_weighted_anharmonic_linewidth_percent_of_frequency": 2.5, "cubic_forces_at_classical_thermal_displacements_percent_of_harmonic": 17, "four_phonon_percent_of_heat_carrying_phonons_scattering": 8, "tunnelling_percent_of_conductivity": 1}, "structure": {"cell": {"a": 3.161, "b": 8.456, "c": 3.096}, "sites": [["W", "4c", 0, 0.1446, 0.25], ["B", "4c", 0, 0.4387, 0.25]], "relaxed_in": "r²SCAN", "starting_structure": "a calculated one from the Materials Project"}, "ground_state": {"method": "r²SCAN", "program": "dft", "energy_above_hull_meV_per_atom": 15, "magnetic_order": "none"}, "notes_on_the_results": {"notes": ["Its phonons live so long that scattering by electrons, which is left out, may well dominate. So the conductivity may be several times too high, and fall too fast with temperature.", "The conductivity would be 12% higher without four-phonon scattering, and 6% lower in the relaxation-time approximation.", "Our own correction for the longest sound waves, which phono3py's mesh samples poorly, gives 6% of the conductivity.", "By the fitted force constants, the lowest optical mode at Γ is 160 cm⁻¹, moving the atoms mostly along a, with 100% of its kinetic energy on W; and the lowest mode of the waves that double the cell, at q = (1, 0, 1/2) ≡ (0, 1, 1/2), is 108 cm⁻¹, with 99% of its kinetic energy on W.", "A separate calculation of its harmonic spectrum, by frozen waves, found no imaginary mode at its own wavevectors.", "The remaining notes are on the crystal's structure and ground state.", "The crystal lies 15 meV per atom above another structure of this formula, a measured one (COD 9008954) in space group I4_1/amd."]}, "run_times": {"this_property": ["Drawing of randomly displaced supercells: 1 s on 4 vCPUs (Intel Xeon).", "r²SCAN single point, 116 runs: from 6 s (20 atoms, 80 k-points) to 32 s (32 atoms, 168 k-points) on 16 vCPUs (AMD EPYC), summing to 23 min.", "r²SCAN single point, 16 runs (16 atoms): from 14 s to 17 s (both of those: 96 k-points) on 4 vCPUs (AMD EPYC), summing to 4.3 min.", "phono3py and FourPhonon, phonon Boltzmann transport with three-phonon scattering and randomly sampled four-phonon processes, after a fit of force constants to given forces (4 atoms, 4,046 three-phonon q-points): 6.8 min on 16 vCPUs (AMD EPYC).", "Together these used 8.3 vCPU-hours."]}}